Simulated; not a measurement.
{"formula": "Ba2BiSb2", "space_group": "Immm", "property": "surface energy and work function", "of": {"face": "(1 0 1)", "termination": "half a plane of Bi, with Ba at 0.95 Å beneath it as cut"}, "method": {"name": "r²SCAN+rVV10 on a slab", "program": "dft"}, "notes": ["The cut leaves half of one plane on each side, and a face that ends in a whole plane can have very different values.", "The cut breaks 9.4 Ba–Sb (3.60 Å), 4.7 Ba–Bi (3.69 Å) and 4.7 Bi–Sb (3.30 Å) bonds per nm², for the two new faces together.", "The slab is bare and stoichiometric. A learned potential (PET-OMat) chose its cut and starting positions, from which r²SCAN+rVV10 relaxed it.", "The values leave out spin–orbit coupling."], "caution": "Some of these results are doubtful; see the notes after them.", "values": {"surface_energy_J_per_m2": null, "work_function_eV": null}, "structure": {"cell": {"a": 4.771, "b": 7.622, "c": 10.057}, "sites": [["Ba", "4i", 0, 0, 0.2796], ["Bi", "2b", 0, 0.5, 0.5], ["Sb", "4g", 0, 0.2982, 0]], "relaxed_in": "r²SCAN+rVV10", "starting_structure": "a measured one from the Crystallography Open Database", "slab": {"atoms": 40, "thickness_A": 17.2, "surface_cell": {"a": 6.75, "b": 12.72, "gamma": 98.4}}}, "ground_state": {"method": "r²SCAN+rVV10", "program": "dft", "energy_above_hull_meV_per_atom": 0, "magnetic_order": "none"}, "notes_on_the_results": {"notes": ["More than 3.5 Å below the face, neighbouring atoms move 0.5 Å against each other as the slab relaxes, so it may no longer be a piece of this crystal. So its figures are unreliable, and none is given as a value."], "on_the_method": {"known_error": "None applies, since it gives no value."}}, "run_times": {"this_property": ["The learned potential PET-OMat, first guess at the structure, which DFT may not use (5 atoms): 12 s on 4 vCPUs (AMD EPYC).", "The learned potential PET-OMat, screening and relaxations of candidate slabs, 4 runs (at most 112 atoms): from 27 s (1 face) to 1.9 min (12 faces) on 16 vCPUs, summing to 3.6 min.", "r²SCAN+rVV10 relaxation in a fixed cell, 6 runs (cell with vacuum): from 27 s (15 atoms, 64 k-points, 5 steps) to 2.2 min (40 atoms, 18 k-points, 10 steps) on 16 vCPUs (AMD EPYC), summing to 7.9 min.", "r²SCAN+rVV10 single point, 12 runs: from 17 s (5 atoms, 1,296 k-points) to 1.9 min (40 atoms, 45 k-points, cell with vacuum) on 16 vCPUs (AMD EPYC), summing to 11 min.", "Together these used 6.1 vCPU-hours.", "These runs were for 6 cuts of its faces together."]}}